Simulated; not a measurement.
{"formula": "SiC", "space_group": "R3m", "property": "point defect", "of": {"defect": "interstitial Li"}, "method": {"name": "HSE06 supercell at one k-point, with the atoms held where r²SCAN left them after a search in PBEsol, and corrected for its size", "program": "VASP 6.6.1, with our DFT code for the band gap and the permittivities, and pydefect 0.10.1 for the correction", "known_error": "This sort of defect wasn't checked systematically, but donors' levels deeper than 0.1 eV were 0.3 eV from measured ones on average, and anion vacancies' 0.5 eV."}, "notes": ["Charges from +1 to −1 were calculated, in a supercell of 162 atoms whose images lie 9.2 Å apart. There, at one mean-value k-point, away from Γ, VASP relaxed nine defect structures with PBEsol, and then, with r²SCAN, the best at each charge that the defect held. A relaxation stops, often at its first step in the second functional, once it is predicted to gain under 4 meV more in the first or 8 meV in the second, and that gain is counted. One that runs out of steps may have up to 50 meV left. The size correction (after Kumagai and Oba) uses a static permittivity of 9.8 to 10.3 by axis.", "Only its likeliest places were calculated, so a lower one may have been missed.", "The remaining notes are on the crystal's structure and ground state.", "The gap in r²SCAN is typically 20 to 30% too narrow, by our tests."], "caution": "Some of these results are doubtful; see the notes after them.", "values": {"stable_charges": null, "transition_levels": null}, "structure": {"cell": {"a": 3.078, "c": 68.004}, "sites": [["Si", "3a", 0, 0, 0], ["Si", "3a", 0, 0, 0.0741], ["Si", "3a", 0, 0, 0.1482], ["Si", "3a", 0, 0, 0.2223], ["Si", "3a", 0, 0, 0.2963], ["Si", "3a", 0, 0, 0.4445], ["Si", "3a", 0, 0, 0.5926], ["Si", "3a", 0, 0, 0.7037], ["Si", "3a", 0, 0, 0.8519], ["C", "3a", 0, 0, 0.0278], ["C", "3a", 0, 0, 0.1019], ["C", "3a", 0, 0, 0.1759], ["C", "3a", 0, 0, 0.25], ["C", "3a", 0, 0, 0.3241], ["C", "3a", 0, 0, 0.4723], ["C", "3a", 0, 0, 0.6205], ["C", "3a", 0, 0, 0.7316], ["C", "3a", 0, 0, 0.8797]], "relaxed_in": "r²SCAN", "starting_structure": "a measured one from the Crystallography Open Database"}, "ground_state": {"method": "r²SCAN", "program": "our DFT code", "energy_above_hull_meV_per_atom": 0, "magnetic_order": "none"}, "notes_on_the_results": {"notes": ["VASP then ran HSE06 on three of the defect's structures and on the perfect cell, with the atoms held. Those are the states that were stable in r²SCAN or might become so, and the hybrid hasn't tested any other charge. The valence-band top is the perfect cell's highest level, moved by r²SCAN's step from its k-point to the true top, and the gap of 2.9 eV is HSE06's by our DFT code.", "Its levels in HSE06 aren't settled, since not every run finished soundly.", "Counting from the valence-band top, the study from r²SCAN's energies, in the same gap, has (+1/0) shallow, about 0.055 eV from the conduction-band bottom by a hydrogen-like model.", "These further numbers aren't settled. By HSE06's own states, at +1 and 0, the charge is +1 throughout the gap."]}, "run_times": {"this_property": ["Our DFT code, r²SCAN single point (18 atoms, 64 k-points): 4 s on 4 vCPUs (Intel Xeon 6975P-C).", "Our DFT code, HSE06 single point with band energies (18 atoms, 64 k-points, bands at 2 k-points): 58 s on 16 vCPUs (Intel Xeon).", "Our DFT code, r²SCAN single point with band energies (18 atoms, 100 k-points, bands at 4 k-points): 8 s on 4 vCPUs (AMD EPYC).", "Our DFT code, r²SCAN DFPT Γ-point phonons, permittivity and Born charges with their ground state (18 atoms, 64 k-points, further k-points of its own for the field's response): 91 s on 4 vCPUs (Intel Xeon 6975P-C).", "pydefect, finite-size charge corrections, 10 runs: 2 to 4 s each on 4 vCPUs (AMD EPYC), summing to 36 s.", "Its runs, timed or not, include those on the perfect crystal, and the semilocal search for the defect's structures."]}}